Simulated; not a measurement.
{"formula": "CaNiAl3", "space_group": "Pnma", "property": "plasma frequency and Fermi velocity", "method": {"name": "r²SCAN", "program": "The DFT code and BoltzTraP2 26.3.1", "known_error": "In our tests on 28 metals, its plasma frequencies missed the measured ones by 13% in the median and were mostly too high, most of all in the magnets Fe and FeSn, at 1.7 and 2.6 times the measured."}, "notes": ["BoltzTraP2 interpolated the bands from 1776 irreducible k-points. The sums over the Fermi surface are at 300 K, without spin–orbit coupling. The plasma frequency is Drude's, unscreened. All electrons are taken to have one mean free path λ, which isn't calculated. Correlations that make electrons heavier are left out."], "structure": {"cell": {"a": 8.16, "b": 4.028, "c": 10.846}, "sites": [["Ca", "4c", 0.1823, 0.25, 0.0047], ["Ni", "4c", 0.115, 0.25, 0.3587], ["Al", "4c", 0.0514, 0.25, 0.5823], ["Al", "4c", 0.3522, 0.25, 0.7266], ["Al", "4c", 0.3874, 0.25, 0.2741]], "relaxed_in": "r²SCAN", "starting_structure": "a calculated one from the Alexandria database"}, "values": {"plasma_frequency_eV": 3.58, "rms_fermi_velocity_1e5_m_per_s": 5.28, "resistivity_times_mean_free_path_1e-16_ohm_m2": 21.5, "lowest_plasma_frequency_eV": 2.78, "highest_plasma_frequency_eV": 4.71, "resistivity_times_mean_free_path_along_best_axis_1e-16_ohm_m2": 13.2, "resistivity_times_mean_free_path_along_worst_axis_1e-16_ohm_m2": 31.6}, "ground_state": {"method": "r²SCAN", "program": "dft", "energy_above_hull_meV_per_atom": 16, "magnetic_order": "none"}, "notes_on_the_results": {"notes": ["The plasma frequency is 4.71 eV along b, 2.95 along a and 2.78 along c, with a root mean square of 3.58. On their own k-mesh, these sums have 0.31 states per eV and atom at the Fermi level.", "The resistivity times λ is 13.2 × 10⁻¹⁶ Ω m² along b, 31.2 along c and 31.6 along a, with a harmonic mean of 21.5."]}, "run_times": {"this_property": ["r²SCAN single point with band energies, 10 runs (20 atoms, 120 k-points): from 15 s (bands at 46 k-points) to 62 s (bands at 888 k-points) on 16 vCPUs (AMD EPYC), summing to 5.1 min.", "BoltzTraP2, band interpolation and Boltzmann transport, 5 runs (20 atoms, 12 bands): from 3 s (46 irreducible k-points) to 20 s (1,776 irreducible k-points) on 4 vCPUs (AMD EPYC), summing to 36 s.", "Together these used 83 vCPU-minutes."]}}